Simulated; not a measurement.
{"formula": "BaMg2CrN4", "space_group": "Pmn2_1", "property": "orbital make-up of the electronic states", "method": {"name": "r²SCAN, with Löwdin's projections of the states", "program": "our DFT code", "known_error": "In our tests on 61 crystals, our DFT code and VASP agreed within 0.05 eV on a centre and 1 point on a share nine times in ten, but another choice of orbitals often changes a share by 10 to 60% of itself, and typically moves a centre by 0.1 eV, or by 0.3 for an early metal's d and 0.7 for a metal's p."}, "notes": ["Our DFT code projects the states on free atoms' orbitals, made orthogonal by Löwdin's method, and our own script averages over energy, so counts and shares are approximate.", "A shell's centre is the mean energy of the middle 80% of its filled states, over all its element's atoms, and its marks are the means around their 10% and 90% points. Its count includes its share of the bonds, so a formally empty shell has one too.", "What a shell has below the lowest energy that is counted, as in the 2s bands of N, O and F, is left out, so its count can be short.", "Energies are from the valence-band top, and states are counted down to −12 eV, or −17 for Ba 5p. A shell may have gaps between its marks, so its centre is a mean and needn't be a level. Weight in a distant band can pull a mark far out, and the centre too.", "The shares of the highest filled and the lowest empty state are means over any states that are degenerate with them. Those within 0.3 eV can differ, since a flatter band nearby can outweigh that state.", "The rest of the states lies in shells that aren't named, such as most elements' outer s, or in no orbital, as between the atoms. Most metals' empty p shells aren't projected on, so their neighbours' counts and shares take in part of that weight.", "The empty d shell of Ba is projected on for the shares, and not for the counts.", "The d shell of Ba is wide enough to take in part of the neighbours' states, so its weight in the filled states can be too high.", "These states are calculated without spin–orbit coupling, which would split Ba 5p.", "The remaining notes are on the crystal's structure and ground state.", "The gap in r²SCAN is typically 20 to 30% too narrow, by our tests."], "values": {"filled_shells": {"Ba 5p": {"electrons_per_atom": 5.9, "centre_eV": -11.55, "lower_mark_eV": -13.7, "upper_mark_eV": -10.0}, "Cr 3d": {"electrons_per_atom": 4.3, "centre_eV": -3.49, "lower_mark_eV": -4.5, "upper_mark_eV": -2.5}, "N 2p": {"electrons_per_atom": 4.5, "centre_eV": -2.28, "lower_mark_eV": -4.1, "upper_mark_eV": -0.5}}, "shares_within_0.3_eV_of_the_valence_band_top_percent": {"N 2p": 90, "Ba 5d": 4, "Cr 3d": 1, "the rest": 5}, "shares_within_0.3_eV_of_the_conduction_band_bottom_percent": {"Cr 3d": 56, "N 2p": 26, "Ba 5d": 7, "the rest": 11}, "shares_of_the_highest_filled_state_percent": {"N 2p": 93, "Ba 5d": 2, "Cr 3d": 1, "the rest": 4}, "shares_of_the_lowest_empty_state_percent": {"Cr 3d": 59, "N 2p": 21, "Ba 5d": 6, "the rest": 14}}, "structure": {"cell": {"a": 7.385, "b": 5.556, "c": 5.558}, "sites": [["Ba", "2a", 0, 0.1604, 0], ["Mg", "4b", 0.241, 0.3357, 0.4945], ["Cr", "2a", 0, 0.7916, 0.4911], ["N", "2a", 0, 0.1101, 0.5072], ["N", "2a", 0, 0.7151, 0.1853], ["N", "4b", 0.1855, 0.6714, 0.6355]], "relaxed_in": "r²SCAN", "starting_structure": "a calculated one from the Alexandria database"}, "ground_state": {"method": "r²SCAN", "program": "our DFT code", "energy_above_hull_meV_per_atom": 74, "magnetic_order": "none"}, "notes_on_the_results": {"notes": ["The highest energy at which Ba 5p holds most of the states is −10.75 eV, and the next band begins 6.25 eV above that."]}, "run_times": {"this_property": ["Our DFT code, r²SCAN single point with density of states, 2 runs (16 atoms, 100 k-points, 800-point k-mesh for the density of states): 40 to 45 s each on 16 vCPUs (AMD EPYC).", "Of these, the runs added for the analysis of the shells (methods run: r²SCAN) used 11 vCPU-minutes.", "Of these, the runs added for the analysis of the band edges (methods run: r²SCAN) used 12 vCPU-minutes.", "A calculation may also rest on runs that weren't added for it."]}}